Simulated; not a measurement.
{"formula": "Sb(CH3)(N3)2", "space_group": "P-1", "property": "effective masses", "method": {"name": "r²SCAN+rVV10 without spin–orbit coupling or phonons, as the bare bands' conductivity masses, averaged over each edge's carriers at 300 K", "program": "The DFT code and BoltzTraP2 26.3.1", "known_error": "In our tests against HSE06 with spin–orbit coupling, r²SCAN's mean masses were 8% off for the electrons of 12 semiconductors and 13% off for the holes of nine, which were mostly too light."}, "notes": ["A carrier's mass is the harmonic mean over directions.", "The distance to the next band is the least at one k-point, among the states within 0.1 eV of the edge.", "Spin–orbit coupling on its heavy atoms can change the masses markedly.", "Coordinates of k are in the reciprocal axes of the conventional cell.", "The remaining notes are on the crystal's structure and ground state.", "r²SCAN makes azides too stable beside N₂. So an azide can seem stable though the real one would release energy by giving off N₂.", "The gap in r²SCAN+rVV10 is typically 20 to 30% too narrow, by our tests."], "values": {"electron_mass_mₑ": 3.0, "electron_masses_by_direction_mₑ": {"at 16° from the normal to the ab plane": 1.9, "at 16° from [1−10]": 2.8, "at 8° from [110]": 8.4}, "electron_density_of_states_mass_mₑ": 5.4, "effective_density_of_conduction_states_at_300_K_per_cm3": 3.1e+20, "conduction_bottom_at": "near k = (−0.37, 0.31, 0.04)", "distance_to_the_next_conduction_band_eV": 0.2, "hole_mass_mₑ": 2.1, "hole_masses_by_direction_mₑ": {"at 15° from [101]": 1.1, "at 10° from [10−1]": 2.9, "at 10° from the normal to the ac plane": 6.0}, "hole_density_of_states_mass_mₑ": 3.6, "effective_density_of_valence_states_at_300_K_per_cm3": 1.7e+20, "valence_top_at": "near k = (0.14, 0.26, −0.21)", "distance_to_the_next_valence_band_eV": 0.58}, "structure": {"cell": {"a": 5.63, "b": 6.852, "c": 7.811, "alpha": 100.3, "beta": 107.53, "gamma": 99.98}, "sites": [["Sb", "2i", 0.0482, 0.4596, 0.2583], ["C", "2i", 0.3412, 0.7148, 0.8553], ["N", "2i", 0.0423, 0.321, 0.9193], ["N", "2i", 0.0369, 0.8601, 0.1507], ["N", "2i", 0.0628, 0.3274, 0.5462], ["N", "2i", 0.1091, 0.0326, 0.2125], ["N", "2i", 0.2377, 0.2496, 0.6082], ["N", "2i", 0.4002, 0.173, 0.6614], ["H", "2i", 0.3692, 0.8339, 0.9772], ["H", "2i", 0.3845, 0.7837, 0.7495], ["H", "2i", 0.4662, 0.6133, 0.8944]], "relaxed_in": "r²SCAN+rVV10", "starting_structure": "a measured one from the Crystallography Open Database"}, "ground_state": {"method": "r²SCAN+rVV10", "program": "dft", "energy_above_hull_meV_per_atom": 461, "magnetic_order": "none"}, "notes_on_the_results": {"notes": ["The remaining notes are on the crystal's structure and ground state.", "Its volume ends 5% smaller than in the measured structure from which it began. The calculation leaves out thermal and zero-point expansion."]}, "run_times": {"this_property": ["r²SCAN+rVV10 single point with band energies, 6 runs (22 atoms, 36 k-points): from 5 s (bands at 2 k-points) to 13 s (bands at 320 k-points) on 16 vCPUs (AMD EPYC), summing to 63 s.", "BoltzTraP2, band interpolation and Boltzmann transport (22 atoms, 4 bands, 617 irreducible k-points): 7 s on 4 vCPUs (AMD EPYC).", "Together these used 17 vCPU-minutes."]}}